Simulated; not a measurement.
{"formula": "AlAs", "space_group": "F-43m", "property": "relaxed structure and ground state", "method": {"name": "r²SCAN", "program": "VASP 6.6.1", "in_general": "The crystal is relaxed with density functional theory in VASP, a plane-wave PAW code, using r²SCAN, a meta-GGA functional, with spin. DFT starts from a learned potential's guess (PET-MAD or PET-OMat) where that lies near the starting structure, and from the starting structure too where the guess goes far. A few collinear magnetic orders are tried wherever a moment survives, and the relaxation keeps the starting symmetry unless such an order lowers it. All this is at 0 K, for perfectly ordered crystals, without zero-point energy, spin–orbit coupling, a Hubbard U or long-range dispersion forces. VASP gives the energies, forces and stresses, and our own optimiser moves the atoms and the cell, with the stress corrected for the finite cutoff."}, "structure": {"cell": {"a": 5.676}, "sites": [["Al", "4a", 0, 0, 0], ["As", "4c", 0.25, 0.25, 0.25]], "relaxed_in": "r²SCAN", "starting_structure": "a measured one from the Crystallography Open Database", "before_relaxation": {"space_group": "F-43m", "cell": {"a": 5.661}, "sites": [["Al", "4a", 0, 0, 0], ["As", "4c", 0.25, 0.25, 0.25]]}}, "values": {"volume_Å3_per_atom": 22.86, "density_g_per_cm3": 3.7, "formation_energy_eV_per_atom": -0.627, "cohesive_energy_eV_per_atom": 3.86, "band_gap_eV": 1.81, "least_direct_gap_eV": 2.62, "magnetic_order": "none"}, "measured": ["Measured at an unlisted temperature: a = 5.661 Å (Leszczynski et al., Crystal Research and Technology 27, 97, 1992; COD 1540257). The relaxed volume is 0.8% larger."], "notes_on_the_results": {"notes": ["Relaxed AlAs: space group F-43m, 2 atoms in the primitive cell, 22.86 Å³ per atom, 3.70 g/cm³", "Neighbours: Al has 4 As at 2.46 Å [AlAs₄ tetrahedron]. As has 4 Al at 2.46 Å.", "Formation energy: −0.627 eV per atom, from fcc Al (space group Fm-3m) and black As (space group Cmce, not its usual form).", "Cohesive energy: 3.86 eV per atom, from free atoms. The elements' own are Al 3.60, As 2.86.", "Magnetism: no moments survive from a start with parallel spins.", "Band gap (r²SCAN): 1.81 eV, indirect, from Γ to X. The least direct gap is 2.62 eV, at Γ."]}, "run_times": {"this_calculation": ["VASP, r²SCAN single point, 2 runs (2 atoms): 14 s (432 k-points) and 15 s (5×5×5 k-mesh, spin-polarised, light settings) on 4 vCPUs (AMD EPYC).", "The learned potential PET-OMat, finite-difference Hessian to precondition DFT's relaxation (2 atoms): 10 s on 4 vCPUs (AMD EPYC).", "VASP, r²SCAN relaxation (2 atoms, 5×5×5 k-mesh, 3 steps): 34 s on 4 vCPUs (AMD EPYC).", "VASP, r²SCAN single point with band energies (2 atoms, 6×6×6 k-mesh, bands at 85 k-points): 36 s on 4 vCPUs (AMD EPYC).", "Together these used 7.3 vCPU-minutes."]}}